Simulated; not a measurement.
{"material": "amorphous SiO₂/largely crystalline HfO₂ with an oxide layer of 75% B and 25% Ba", "family": "dipole layers between amorphous silica and largely crystalline hafnia", "design": {"dopant": "B", "codopant": "Ba", "share": 25}, "added_cations_1e14_per_cm2": {"B": 5.44, "Ba": 1.81}, "method": "Learned potentials made this structure. NEP89 quenched the two films, and PET-MAD relaxed them, and then, with every mass set to 25 u, melted the middle of the stack at 5000 K, held it at 3200 K for 4.5 ps, cooled it to 1400 K in 9 ps and then to 100 K, and relaxed it. r²SCAN at 500 eV (PAW, Γ point, dipole correction) then relaxed it for up to 12 steps, towards 0.12 eV/Å. Atoms tagged 0 stayed where the potentials put them, and those tagged 2 moved as one body. The undoped stacks' and crystalline oxides' values were calculated beforehand in the DFT code, with the same PAW files. A threshold shift is the vacuum step of a blank, which is the same stack with a layer of HfO₂, less this stack's.", "check_against_measurements": "This method missed its check: for six elements, differences between mean shifts were 0.32 V off, where 0.25 was allowed and predicting no change gives 0.44. That supports a large change's direction, and not its size. The other quantities are unchecked. No measured shift was compared for B. No measured shift was compared for Ba.", "limits": "There is no silicon channel, gate metal or fixed charge, and the layer was put at the interface by hand. The potentials have no explicit long-range electrostatics. PET-MAD's energies favour large dipoles more than r²SCAN's do, so it probably exaggerates differences between layers. The slab's free faces can set its gap. The melt's height is fixed by an assumed volume for each oxide, which the added thickness mostly repeats.", "note": "This is one small glass. Its step scatters from glass to glass by 0.6 to 1.2 V, depending on the layer, so only the mean of many is a prediction. A state's shares are as the DFT code divides it among the atoms, and another division would give other shares.", "zero_of_the_shifts": "The blank only adds HfO₂ to HfO₂, which should shift nothing, yet its vacuum step lies 0.26 ± 0.05 V from that of the stack with no layer, for an unknown cause. So the zero of these shifts is unsure by about that much, and those from the blank were mostly more negative than the measured ones.", "threshold_shift_of_all_cells_V": {"mean": -0.662, "standard_error": 0.083, "cells": 128, "mean_from_the_stack_with_no_layer": -0.397}, "r2SCAN": {"vacuum_step_hafnia_less_silica_eV": -1.937, "slab_gap_eV": 3.759, "highest_filled_state_shares": {"Si": 0.04, "O": 0.94, "Hf": 0.0, "B": 0.0, "Ba": 0.01}, "lowest_empty_state_shares": {"Si": 0.0, "O": 0.46, "Hf": 0.54, "B": 0.0, "Ba": 0.0}, "threshold_shift_V": 0.397, "largest_force_left_eV_per_angstrom": 0.075, "dopants": {"B": {"effective_coordination_number": 2.96, "oxygen_bond_angstrom": 1.375, "share_of_its_oxygens_on_Si": 0.24, "share_of_its_oxygens_on_Hf": 0.71}, "Ba": {"effective_coordination_number": 5.23, "oxygen_bond_angstrom": 2.766, "share_of_its_oxygens_on_Si": 0.36, "share_of_its_oxygens_on_Hf": 0.64}}, "Si_O_Si_bridges": 44, "oxygens_on_one_Si": 8, "O_O_bonds": 0}, "structure_from_the_learned_potentials": {"cell_angstrom": [10.5, 10.5, 29.0], "elements": "Si O Si O O O O Si Si Si O Si Si O O O O O Si O O O Si Si O O Si O O Si Si O Si O O O O O Si O O Si O O O O O Si Si O O O O Si Si O O O O O O Si Si O O O O Si O Si O O O Hf Hf O Hf Hf O Hf Hf O O O O O O O O O Hf Hf Hf O O O O O O O Hf Hf Hf Hf O O O O Hf O O O Hf O O Hf O O O O O Hf O O O O O Hf O O O O Hf O Hf Hf Hf Hf O O O O O Hf B O B O B O Ba O O O B Ba O O B O O B O", "tags": "1111100100001101100111010101011000010011100001010010110000011100101110112221112112112111112221111212111212121111121222121121221211121111121112211111111111111111111", "positions_angstrom": [[6.458, 6.82, 9.701], [8.426, 9.225, 12.126], [1.939, 4.309, 10.54], [4.575, 8.363, 15.046], [7.284, 0.177, 9.963], [4.228, 0.771, 6.019], [3.615, 0.023, 8.373], [10.289, 6.24, 10.118], [8.544, 1.323, 6.135], [1.654, 8.799, 6.639], [7.317, 7.693, 6.116], [6.32, 3.353, 6.171], [8.018, 5.492, 11.647], [7.296, 2.954, 10.061], [10.498, 6.438, 8.56], [6.561, 5.896, 11.064], [8.899, 5.466, 10.29], [3.289, 8.769, 6.47], [4.272, 9.977, 6.988], [7.16, 8.181, 10.134], [0.679, 0.747, 12.415], [3.576, 4.238, 14.845], [1.027, 1.058, 5.85], [5.898, 3.068, 9.248], [3.034, 5.487, 8.036], [4.732, 2.381, 10.194], [7.544, 6.204, 6.758], [8.674, 6.632, 12.648], [8.376, 9.32, 7.999], [3.792, 2.29, 11.53], [8.216, 2.643, 11.413], [3.107, 3.1, 7.145], [0.102, 6.146, 6.98], [7.594, 2.522, 5.586], [7.888, 10.376, 5.719], [9.81, 2.436, 10.925], [9.104, 5.886, 6.452], [1.35, 9.315, 8.181], [1.458, 1.048, 13.84], [9.804, 0.088, 9.936], [0.834, 5.374, 11.026], [2.081, 4.222, 7.68], [1.308, 1.248, 7.456], [0.946, 4.78, 6.673], [2.177, 1.953, 5.072], [2.288, 2.975, 11.357], [8.712, 1.345, 7.779], [7.119, 9.486, 11.083], [7.343, 9.203, 6.719], [6.665, 4.953, 6.178], [4.309, 3.168, 12.83], [1.139, 9.95, 5.592], [5.804, 9.443, 11.987], [4.116, 5.588, 9.228], [8.544, 0.18, 8.903], [5.803, 9.532, 7.111], [6.145, 2.661, 7.649], [0.892, 7.412, 6.33], [7.179, 6.339, 8.337], [8.11, 4.036, 12.304], [1.436, 3.779, 9.085], [0.243, 1.085, 10.851], [2.012, 0.276, 8.567], [4.918, 3.121, 5.334], [3.316, 5.169, 10.557], [10.025, 1.533, 5.49], [1.636, 0.892, 9.999], [9.498, 7.99, 12.184], [5.338, 4.563, 9.015], [3.613, 2.255, 5.845], [4.864, 7.013, 9.375], [3.594, 0.759, 11.958], [1.913, 9.746, 22.079], [8.919, 8.074, 23.21], [0.18, 5.638, 21.601], [0.498, 6.01, 19.544], [8.901, 2.725, 21.035], [0.636, 3.929, 18.467], [8.929, 4.648, 22.107], [3.841, 4.309, 16.799], [5.263, 7.743, 19.307], [7.17, 6.829, 23.337], [6.95, 8.842, 19.826], [7.32, 1.181, 20.764], [5.417, 1.682, 22.784], [1.764, 2.246, 19.076], [8.752, 10.063, 18.684], [5.411, 1.776, 19.131], [3.701, 3.796, 20.523], [5.427, 5.153, 17.606], [3.66, 0.346, 22.616], [7.161, 0.346, 22.628], [5.417, 8.082, 23.203], [3.579, 6.698, 19.699], [3.568, 1.28, 20.828], [2.565, 8.47, 12.589], [2.086, 4.891, 17.539], [3.672, 9.268, 23.92], [2.354, 10.306, 14.43], [8.92, 1.678, 22.8], [0.156, 0.229, 18.989], [2.796, 8.823, 16.089], [3.474, 0.873, 18.73], [3.68, 5.641, 21.6], [3.797, 2.417, 17.201], [1.919, 1.682, 22.782], [8.872, 7.19, 17.636], [1.908, 7.175, 21.403], [7.291, 5.89, 17.39], [4.822, 9.724, 19.162], [0.065, 8.762, 19.8], [4.357, 7.817, 17.275], [2.014, 2.773, 21.104], [5.43, 4.655, 22.096], [9.073, 4.452, 18.082], [0.159, 0.344, 22.627], [5.41, 7.174, 21.397], [3.669, 6.827, 23.34], [7.932, 2.615, 16.995], [0.165, 9.264, 23.928], [1.575, 7.837, 17.335], [6.731, 0.171, 18.946], [7.159, 9.267, 23.928], [5.209, 0.417, 14.298], [1.929, 4.652, 22.098], [0.17, 6.823, 23.346], [7.191, 3.724, 20.554], [7.185, 5.638, 21.599], [0.209, 3.718, 20.584], [2.086, 9.916, 19.106], [9.336, 2.283, 18.898], [5.419, 9.747, 22.068], [5.101, 1.174, 16.048], [6.524, 0.202, 16.948], [4.147, 9.74, 13.043], [8.734, 8.043, 19.407], [5.434, 2.744, 20.958], [1.916, 8.078, 23.208], [3.601, 10.493, 16.867], [0.351, 2.958, 16.664], [0.09, 1.168, 20.814], [8.922, 7.171, 21.402], [8.913, 9.742, 22.082], [1.726, 7.702, 19.318], [1.588, 8.14, 13.442], [7.765, 1.461, 12.353], [7.222, 3.437, 16.078], [6.492, 7.448, 16.349], [0.379, 1.666, 16.231], [0.16, 8.28, 13.278], [8.087, 0.304, 14.377], [10.198, 7.716, 10.766], [2.367, 2.394, 14.004], [7.683, 4.692, 15.828], [3.428, 3.286, 13.88], [0.062, 6.251, 15.826], [0.196, 1.35, 14.869], [1.857, 7.63, 14.697], [5.219, 7.866, 16.17], [6.096, 2.896, 15.594], [7.05, 6.37, 19.486], [8.754, 3.111, 17.951], [0.508, 0.598, 17.057]]}, "structure_after_r2SCAN": {"cell_angstrom": [10.5, 10.5, 29.0], "elements": "Si O Si O O O O Si Si Si O Si Si O O O O O Si O O O Si Si O O Si O O Si Si O Si O O O O O Si O O Si O O O O O Si Si O O O O Si Si O O O O O O Si Si O O O O Si O Si O O O Hf Hf O Hf Hf O Hf Hf O O O O O O O O O Hf Hf Hf O O O O O O O Hf Hf Hf Hf O O O O Hf O O O Hf O O Hf O O O O O Hf O O O O O Hf O O O O Hf O Hf Hf Hf Hf O O O O O Hf B O B O B O Ba O O O B Ba O O B O O B O", "tags": "1111100100001101100111010101011000010011100001010010110000011100101110112221112112112111112221111212111212121111121222121121221211121111121112211111111111111111111", "positions_angstrom": [[6.434, 6.834, 9.68], [8.316, 9.273, 12.116], [1.901, 4.371, 10.535], [4.304, 8.549, 14.808], [7.253, 0.207, 9.926], [4.228, 0.771, 6.019], [3.615, 0.023, 8.373], [10.24, 6.274, 10.109], [8.544, 1.323, 6.135], [1.654, 8.799, 6.639], [7.317, 7.693, 6.116], [6.32, 3.353, 6.171], [7.965, 5.508, 11.642], [7.223, 2.998, 10.079], [10.498, 6.438, 8.56], [6.518, 5.919, 11.053], [8.865, 5.484, 10.299], [3.289, 8.769, 6.47], [4.272, 9.977, 6.988], [7.131, 8.2, 10.114], [0.602, 0.825, 12.337], [3.258, 4.464, 14.594], [1.027, 1.058, 5.85], [5.854, 3.092, 9.229], [3.034, 5.487, 8.036], [4.646, 2.422, 10.133], [7.544, 6.204, 6.758], [8.605, 6.67, 12.644], [8.376, 9.32, 7.999], [3.717, 2.327, 11.471], [8.159, 2.672, 11.404], [3.107, 3.1, 7.145], [0.102, 6.146, 6.98], [7.594, 2.522, 5.586], [7.888, 10.376, 5.719], [9.729, 2.472, 10.852], [9.104, 5.886, 6.452], [1.35, 9.315, 8.181], [1.283, 1.169, 13.771], [9.78, 0.078, 9.941], [0.8, 5.44, 11.028], [2.081, 4.222, 7.68], [1.308, 1.248, 7.456], [0.946, 4.78, 6.673], [2.177, 1.953, 5.072], [2.204, 3.033, 11.364], [8.712, 1.345, 7.779], [7.048, 9.518, 11.035], [7.343, 9.203, 6.719], [6.665, 4.953, 6.178], [4.234, 3.229, 12.755], [1.139, 9.95, 5.592], [5.706, 9.466, 11.898], [4.101, 5.615, 9.227], [8.544, 0.18, 8.903], [5.803, 9.532, 7.111], [6.145, 2.661, 7.649], [0.892, 7.412, 6.33], [7.179, 6.339, 8.337], [8.092, 4.064, 12.313], [1.42, 3.812, 9.087], [0.19, 1.143, 10.79], [2.012, 0.276, 8.567], [4.918, 3.121, 5.334], [3.29, 5.205, 10.554], [10.025, 1.533, 5.49], [1.592, 0.947, 9.961], [9.384, 8.046, 12.136], [5.325, 4.598, 9.002], [3.613, 2.255, 5.845], [4.842, 7.043, 9.363], [3.501, 0.792, 11.854], [1.438, 10.049, 21.856], [8.444, 8.378, 22.986], [-0.295, 5.941, 21.377], [0.047, 6.307, 19.32], [8.424, 3.026, 20.808], [0.218, 4.269, 18.244], [8.453, 4.952, 21.883], [3.45, 4.564, 16.563], [4.827, 8.028, 19.101], [6.694, 7.133, 23.114], [6.502, 9.117, 19.612], [6.856, 1.468, 20.549], [4.942, 1.986, 22.56], [1.296, 2.578, 18.849], [8.277, 10.305, 18.428], [4.946, 2.062, 18.937], [3.222, 4.1, 20.308], [5.034, 5.387, 17.397], [3.185, 0.65, 22.393], [6.686, 0.65, 22.404], [4.941, 8.386, 22.979], [3.112, 7.018, 19.48], [3.082, 1.581, 20.607], [2.412, 8.523, 12.462], [1.698, 5.177, 17.302], [3.196, 9.572, 23.696], [1.996, 10.329, 14.359], [8.444, 1.982, 22.576], [-0.349, 0.53, 18.77], [2.475, 8.974, 15.907], [3.014, 1.161, 18.499], [3.204, 5.944, 21.376], [3.345, 2.684, 16.986], [1.443, 1.986, 22.558], [8.493, 7.396, 17.422], [1.433, 7.479, 21.179], [6.919, 6.086, 17.185], [4.352, 10.004, 18.976], [-0.411, 9.056, 19.595], [4.063, 8.048, 17.05], [1.528, 3.071, 20.883], [4.955, 4.958, 21.873], [8.592, 4.662, 17.876], [-0.317, 0.648, 22.403], [4.935, 7.478, 21.173], [3.194, 7.131, 23.116], [7.604, 2.814, 16.648], [-0.31, 9.568, 23.704], [1.156, 8.124, 17.124], [6.266, 0.453, 18.751], [6.684, 9.571, 23.704], [4.992, 0.511, 14.129], [1.454, 4.956, 21.874], [-0.305, 7.127, 23.123], [6.71, 4.016, 20.35], [6.709, 5.942, 21.376], [-0.274, 4.023, 20.353], [1.591, 10.236, 18.885], [8.818, 2.495, 18.685], [4.943, 10.051, 21.844], [4.629, 1.398, 15.783], [6.038, 0.497, 16.772], [4.035, 9.738, 12.898], [8.284, 8.308, 19.157], [4.951, 3.042, 20.74], [1.44, 8.381, 22.984], [3.191, 10.718, 16.68], [-0.08, 3.318, 16.44], [-0.373, 1.471, 20.594], [8.447, 7.475, 21.178], [8.438, 10.045, 21.858], [1.263, 8.03, 19.104], [1.472, 8.159, 13.339], [7.7, 1.492, 12.34], [6.816, 3.658, 15.812], [6.197, 7.655, 16.099], [-0.011, 2.025, 16.014], [0.038, 8.322, 13.231], [7.771, 0.388, 14.433], [10.09, 7.76, 10.728], [2.404, 2.344, 14.007], [7.254, 4.921, 15.578], [3.298, 3.398, 13.747], [-0.316, 6.394, 15.459], [-0.006, 1.703, 14.651], [1.748, 7.589, 14.565], [4.931, 8.072, 15.936], [5.642, 3.132, 15.424], [6.613, 6.649, 19.271], [8.326, 3.313, 17.685], [-0.043, 0.954, 16.848]]}, "run_times": ["melt and quench of 2 cells with the learned potential PET-MAD, 64 runs (163 atoms): 2,264 to 5,945 s each on 4 vCPUs (AMD EPYC, Intel Xeon).", "r²SCAN relaxation, 128 runs (163 atoms): 100 to 1,123 s each on 16 vCPUs (AMD EPYC, Intel Xeon).", "HSE06 single point, 4 runs (163 atoms): 363 to 443 s each on 16 vCPUs (AMD EPYC)."]}